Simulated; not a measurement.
{"formula": "NbSe3", "space_group": "P2_1/m", "property": "the elastic constants, and the bulk, shear and Young's moduli", "method": {"name": "small strains, starting from the crystal as relaxed in PBEsol", "program": "our DFT code", "run_in": "PBEsol", "as_run": ["Our DFT code strained the relaxed crystal, in PBEsol."], "by_quantity": ["bulk modulus: PBEsol, Hill's mean"], "in_general": "The cell is strained slightly along each independent direction, its atoms are relaxed, and the elastic constants are read from the stresses, in the ground state's own method and magnetic order. The moduli are Hill's means for a dense polycrystal at 0 K. They say how a perfect crystal gives at first, and nothing of when it yields or breaks. Our DFT code, VASP or ABINIT gives the forces and stresses, and our own scripts fit the constants to them. Outside our DFT code they also relax the atoms, and they correct VASP's stress for its cutoff."}, "notes": ["Our DFT code strained the relaxed crystal, in PBEsol."], "caution": "Some of these results are doubtful; see the notes after them.", "values": {"bulk_modulus_in_GPa": 38, "shear_modulus_in_GPa": 22, "Young's_modulus_in_GPa": 55}, "structure": {"cell": {"a": 10.071, "b": 3.453, "c": 15.473, "beta": 108.94}, "sites": [["Nb", "2e", 0.0383, 0.25, 0.3829], ["Nb", "2e", 0.3318, 0.25, 0.0364], ["Nb", "2e", 0.385, 0.25, 0.7097], ["Se", "2e", 0.1234, 0.25, 0.5686], ["Se", "2e", 0.4071, 0.25, 0.2218], ["Se", "2e", 0.4613, 0.25, 0.9059], ["Se", "2e", 0.5812, 0.25, 0.4093], ["Se", "2e", 0.7513, 0.25, 0.5811], ["Se", "2e", 0.7829, 0.25, 0.2502], ["Se", "2e", 0.8307, 0.25, 0.0796], ["Se", "2e", 0.8385, 0.25, 0.9254], ["Se", "2e", 0.9343, 0.25, 0.7377]], "relaxed_in": "PBEsol", "starting_structure": "a measured one from the Crystallography Open Database"}, "notes_on_the_results": {"notes": ["Elastic constants in GPa (atoms relaxed under strains of about 2%, x along a and y in the plane of a and b): C₁₁ = 38.7, C₁₂ = 13.6, C₁₃ = 23.1, C₂₂ = 147, C₂₃ = 22.7, C₃₃ = 98.3, C₄₄ = 33.2, C₅₅ = 20.9, C₆₆ = 12.7, C₁₅ = 3.9, C₂₅ = 5.3, C₃₅ = 22.2, C₄₆ = 12.8.", "A polycrystal, by Hill's mean: bulk modulus 37.7 GPa, shear modulus 21.8 GPa, Young's modulus 54.9 GPa, Poisson's ratio 0.26. The crystal is so anisotropic that the mean is only a rough guide, since Reuss's and Voigt's bounds put the bulk modulus between 30.6 and 44.7 GPa and the shear modulus between 15.3 and 28.3 GPa.", "A strain moves atoms by up to 0.14 Å, so a constant may depend on the strain's size."]}, "run_times": {"this_calculation": ["Our DFT code, PBEsol relaxation in a fixed cell for the elastic constants, 19 runs (24 atoms, 360 k-points): from 2.1 min (5 steps) to 16 min (7 steps) on 16 vCPUs, summing to 2.6 h.", "Our DFT code, PBEsol single point for the elastic constants (24 atoms, 360 k-points): 50 s on 16 vCPUs (AMD EPYC).", "Together these used 42 vCPU-hours."]}}